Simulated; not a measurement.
{"film": "amorphous In₂O₃ (in cells of 150 atoms)", "defect": "one added H", "series": "Added H atoms in amorphous In₂O₃ (in cells of 150 atoms), from site to site", "method": "Plane-wave PAW DFT in our DFT code, at the one k-point (¼, ¼, ¼) and at the film's own fixed lattice. r²SCAN found the structures, with the middle of a smooth cutoff at 330 eV in the searches and then at 540 eV. HSE06, DD-PBE0 and HISS are single points at those structures, at 510 eV. DD-PBE0 has 1/ε∞ = 0.238 of exact exchange, by the film's calculated ε∞, and HISS is a double range-separated hybrid. An even number of electrons was relaxed without spin, and then tested for a lower magnetic state in r²SCAN, but in the hybrids only at saddles with a narrow gap. \"HSE06, relaxed\" is no single point, but has each structure converged again in HSE06. At each charge DFT relaxed starting structures about the site, and for a full shell that stayed there a learned potential proposed more. The lowest form at the site was taken, which needn't be the lowest in the cell. Where hops were searched, it then settled, step by step, into any lower minimum that it reaches with its electrons kept, either over less than 0.2 eV or, if that minimum is no hop away, by a way no higher than its lowest hop. Values are for the settled form unless they say otherwise. H was searched throughout one sphere, of radius 3.5 Å about an O, so its forms lie at different places. At +1 it's a hydroxyl. At −1 it was searched as H⁻ on metal, and separately as a hydroxyl beside two electrons that metals trap within 4.2 Å of the H, and a level takes the lower of those in each method unless it says otherwise. That second search mostly began by drawing two metals together as the O between them made way, or by making room for a lone pair on any Sn, Sb or Ge. It had no learned potential, hops or settling, so how fast its form arises is unknown, and charge 0 wasn't started from it. A hop moves an O or H by over 1.5 Å to another site, or changes what an H is bonded to. It keeps any trapped electrons at every minimum and saddle on its way, and in r²SCAN has a barrier back of at least 0.15 eV. Its barrier is r²SCAN's highest saddle over the start, with no zero-point energy or correction for images. Where it has several, those within 0.1 eV of that one were tested too, and some lower ones, as where its prefactor is large. Its rate adds the waiting time over any of them that lengthens the wait by a quarter or more in some method. An untested one may still be the slowest. A rate is along that one way, and counts no time in any minimum but the start. A hop's end may fall further. A single hop may be undone, so these aren't the activation energies of diffusion. Climbing-image nudged elastic bands (NEBs) ran towards the likeliest neighbouring minima. A saddle was sought at each hump, and any that converged was relaxed down both sides, until saddles, or NEBs with no hump, joined the two ends, or a few rounds had run. The lowest hops found are given, with each sort of end in turn. Rates are from harmonic transition-state theory with quantum modes and no thermal expansion, times Skodje and Truhlar's tunnelling factor for a parabolic barrier. A prefactor is one saddle's rate divided by exp(−barrier/kT), so it includes the zero-point energy, which the barrier leaves out. Every method's rate has r²SCAN's prefactor, in which any other mode within 15 cm⁻¹ of zero counts as 15. The modes are the whole cell's, at the lower cutoff. Structures and charges are r²SCAN's. A metal counts as bonded to O and to H within 2.65 and 2.45 Å for In. A bond to O is broken or made if it passes that by 0.15 Å on both sides. Coordinates are in Å from the O, the vacant site, the H or the middle of two H.", "film's_making": "The film is modelled by 6 cubic and periodic cells of 150 atoms, with no surface and no hydrogen of their own. They're fully oxidised (In at +3), so no cation dopes them, and they have no carriers. A learned potential cooled each from a melt, at 30 K/ps from 1,900 to 700 K, at no pressure. 6 more of this film's cells were dropped for beginning to crystallise. r²SCAN relaxed the cells to zero pressure, though a cube keeps a shear stress, mostly of 1 to 2 GPa, and aged them: it put a vacancy (neutral, and +2) or a proton at each O, or a hydride beside each metal atom, relaxed, undid that and relaxed again, and kept forms that were over 0.04 eV lower with no O–O or metal–metal bond. A wider search can still find lower ones. A sputtered or ALD film isn't made so, and its structure may differ.", "known_errors": "A random sample of defects was repeated, across some tens of amorphous oxides of In or Sn with various other cations. At the same structures, 55 r²SCAN barriers differed in VASP by 0.04 eV (root mean square; 5% of their mean). Against the RPA at the same structures, 227 barriers differed by 14% of their mean in r²SCAN, 8% in HSE06, 7% in DD-PBE0 and 18% in HISS (root mean squares). On average r²SCAN's were 7% lower, and HISS's 7% higher. The following tests are of the same methods in amorphous In–Ga–Zn oxides, and not in this film. At 34 sites r²SCAN's search was repeated with twice the effort and another seed. Of their 50 lowest barriers, 37 stayed within 0.05 eV. The rest moved by a median of 24%, and three several-fold, mostly as the defect began in another form. At the full cutoff and with opposite finite differences, 12 hops' r²SCAN prefactors moved by 0.08 of a decade (root mean square; 20%), but the harmonic approximation itself wasn't tested. Converged again in cells eight times as large, in r²SCAN at the lower cutoff, 61 barriers moved by 0.10 eV (root mean square; 12% of their mean), and most where the defect rearranges the film widely. Nine more had saddles whose filled level lay over r²SCAN's conduction edge or within 0.3 eV of it, and at least four of those ionised. Even with their electrons kept at the defect, the nine fell by 25% on average (17% in HSE06 at those structures), and two by over 75%. ", "lab_check": "Nothing that this method gives for defects in this film has been checked against measurements. Against six measured amorphous oxides with Sn or Mg, HSE06's gaps were on average 31% too narrow, and HISS's and DD-PBE0's 12 and 15% off (root mean squares). What follows is of the same method in oxides of In, Ga and Zn alone. We found no measurement of single hops in a film, or of H⁻'s, so only H⁺'s long-range diffusion was tested. For H⁺ in crystalline In₂O₃, HSE06's diffusivity at 450 °C was 6 times the measured one, within our bar of 30 times, but its activation energy was 44% (0.21 eV) too high, which misses our bar of 25%. In amorphous InGaZnO₄, HSE06's diffusivity (a geometric mean of eight cells) was off from four measured ones by a factor of 12 (from the logarithms' root mean square), within the bar of 30, being about 12 times too low at 100 °C and 19 times too high at 400. Its activation energy was 54% (0.44 eV) over the slope through those four, which misses the bar of 25%, and the other methods' were 46 to 68% over. The search was widened after the first comparison, in which HSE06 had a factor of 14 and 61%. The four are from one study, by way of a later paper's figure, of films rich in H whose ratio we took to be 1:1:1, and don't lie on one line: deuterium's slope up to 200 °C is 0.89 eV, and H's from 300 °C is 1.29. In crystalline ZnO, where we set no bar as measured slopes disagree, HSE06's diffusivity at 300 °C was about 85 times two measured ones, which traps may lower. Models of films' anneals and transistors' drift that were built on like calculations have missed their tests against measurements.", "cell": {"atoms": "In60 O90", "side_Å": 12.61, "film's_density_g/cm³": 7.01}, "site": "cell 2, site 129, an O that was chosen at random, apart from its cell's others", "charges": [{"charge": "+1", "start": {"hydrogen_is": "a hydroxyl", "hydrogen": [{"nearest_O_Å": 0.976, "next_O_Å": 1.94, "between_those_O_Å": 2.91, "nearest_O's_metals": "In at 2.20 Å (5 O), In at 2.30 Å (5 O), In at 2.45 Å (6 O)", "Bader_charge_e": 0.57}]}, "search": "17 relaxations at neighbouring places, 28 NEBs and 30 saddles", "hops": [{"hop": "the proton moves to another O", "saddles_on_the_way": 2, "H_moves_Å": [2.26], "film's_change": {"furthest_move": "O by 0.55 Å", "move_over_0.5_Å": "1 O"}, "saddle": {"its_unstable_mode_moves_most": "H", "hydrogen": [{"nearest_O_Å": 1.206, "next_O_Å": 1.25, "between_those_O_Å": 2.4, "nearest_O's_metals": "In at 2.17 Å (6 O), In at 2.17 Å (6 O), In at 2.22 Å (5 O)", "Bader_charge_e": 0.6}], "atoms_within_3.5_Å_of_the_moving_H_xyz": "H 0.00 0.00 0.00; O -1.02 -0.59 0.25; O 0.78 0.69 -0.68; In -1.12 0.30 -1.77; O 1.42 -1.78 0.74; In -0.25 -2.53 -0.33; In 2.50 0.27 0.69; In -1.37 -0.08 2.33; O 0.10 1.45 2.51; O -0.51 -1.64 -2.34; O -2.55 1.62 1.48; In 2.33 1.34 -2.22", "imaginary_wavenumber_cm⁻¹": 1002}, "end": {"hydrogen_is": "a hydroxyl", "hydrogen": [{"nearest_O_Å": 0.99, "next_O_Å": 1.78, "between_those_O_Å": 2.63, "nearest_O's_metals": "In at 2.21 Å (6 O), In at 2.23 Å (6 O), In at 2.30 Å (5 O)", "Bader_charge_e": 0.6}]}, "end_over_the_start_eV": {"r²SCAN": 0.57, "HSE06": 0.51, "DD-PBE0": 0.52, "HISS": 0.47, "HSE06, relaxed": 0.56}, "barrier_eV": {"r²SCAN": 0.75, "HSE06": 0.72, "DD-PBE0": 0.73, "HISS": 0.73, "HSE06, relaxed": 0.77}, "barrier's_range_across_methods": {"eV": 0.05, "percent_of_their_mean": 7}, "zero-point_change_eV": -0.12, "rates": {"100 °C": {"prefactor_THz": 260.0, "log10_of_the_rate_per_second": {"r²SCAN": 4.3, "HSE06": 4.7, "DD-PBE0": 4.6, "HISS": 4.6, "HSE06, relaxed": 4.0}, "range_in_decades": 0.7, "H's_rate_over_D's": 3.9}, "250 °C": {"prefactor_THz": 84.0, "log10_of_the_rate_per_second": {"r²SCAN": 6.7, "HSE06": 7.0, "DD-PBE0": 6.9, "HISS": 6.9, "HSE06, relaxed": 6.5}, "range_in_decades": 0.5, "H's_rate_over_D's": 2.8}, "400 °C": {"prefactor_THz": 46.0, "log10_of_the_rate_per_second": {"r²SCAN": 8.1, "HSE06": 8.3, "DD-PBE0": 8.2, "HISS": 8.2, "HSE06, relaxed": 7.9}, "range_in_decades": 0.4, "H's_rate_over_D's": 2.3}}}, {"hop": "the proton moves to another O", "saddles_on_the_way": 1, "H_moves_Å": [1.49], "film's_change": {"furthest_move": "O by 1.46 Å", "move_over_0.5_Å": "1 O", "bonds_broken": "1 In–O"}, "saddle": {"its_unstable_mode_moves_most": "O", "hydrogen": [{"nearest_O_Å": 1.006, "next_O_Å": 1.74, "between_those_O_Å": 2.68, "nearest_O's_metals": "In at 2.14 Å (5 O), In at 2.23 Å (5 O), In at 2.24 Å (6 O)", "Bader_charge_e": 0.62}], "moving_O's_metals": "In at 2.03 Å (6 O), In at 2.07 Å (5 O), In at 2.46 Å (6 O)", "atoms_within_3.5_Å_of_the_moving_O_xyz": "O 0.00 0.00 0.00; H 0.75 0.68 1.41; In 0.93 1.33 -1.22; In 0.27 -1.87 0.84; In -2.18 -0.16 -1.13; O -1.99 -1.38 0.58; O -1.23 1.76 -1.58; O 0.91 1.39 2.11; O 2.72 1.18 -0.10; O 2.19 -1.32 1.56; In -0.80 2.65 1.43; O 1.48 -0.13 -2.92; O -2.51 1.52 1.68; O 0.41 3.41 -0.12", "imaginary_wavenumber_cm⁻¹": 68}, "end": {"hydrogen_is": "a hydroxyl", "hydrogen": [{"nearest_O_Å": 1.003, "next_O_Å": 1.57, "between_those_O_Å": 2.53, "nearest_O's_metals": "In at 2.09 Å (6 O), In at 2.10 Å (5 O)", "Bader_charge_e": 0.62}]}, "end_over_the_start_eV": {"r²SCAN": 0.57, "HSE06": 0.46, "DD-PBE0": 0.47, "HISS": 0.35, "HSE06, relaxed": 0.48}, "barrier_eV": {"r²SCAN": 0.93, "HSE06": 0.93, "DD-PBE0": 0.93, "HISS": 0.93, "HSE06, relaxed": 0.98}, "barrier's_range_across_methods": {"eV": 0.05, "percent_of_their_mean": 6}, "zero-point_change_eV": -0.02, "rates": {"100 °C": {"prefactor_THz": 6.7, "log10_of_the_rate_per_second": {"r²SCAN": 0.3, "HSE06": 0.3, "DD-PBE0": 0.3, "HISS": 0.2, "HSE06, relaxed": -0.4}, "range_in_decades": 0.7, "H's_rate_over_D's": 1.2}, "250 °C": {"prefactor_THz": 5.8, "log10_of_the_rate_per_second": {"r²SCAN": 3.8, "HSE06": 3.8, "DD-PBE0": 3.8, "HISS": 3.8, "HSE06, relaxed": 3.3}, "range_in_decades": 0.5, "H's_rate_over_D's": 1.1}, "400 °C": {"prefactor_THz": 5.3, "log10_of_the_rate_per_second": {"r²SCAN": 5.8, "HSE06": 5.8, "DD-PBE0": 5.8, "HISS": 5.7, "HSE06, relaxed": 5.4}, "range_in_decades": 0.4, "H's_rate_over_D's": 1.1}}}, {"hop": "the proton moves to another O", "saddles_on_the_way": 2, "H_moves_Å": [3.61], "film's_change": {"furthest_move": "In by 1.07 Å", "move_over_0.5_Å": "1 In and 2 O", "bonds_broken": "2 In–O", "bonds_made": "1 In–O"}, "saddle": {"its_unstable_mode_moves_most": "H", "hydrogen": [{"nearest_O_Å": 1.195, "next_O_Å": 1.29, "between_those_O_Å": 2.48, "nearest_O's_metals": "In at 2.14 Å (6 O), In at 2.18 Å (6 O), In at 2.37 Å (5 O)", "Bader_charge_e": 0.6}], "atoms_within_3.5_Å_of_the_moving_H_xyz": "H 0.00 0.00 0.00; O -0.57 -0.93 -0.50; O 0.46 0.98 0.70; In -1.60 1.59 0.77; In -0.72 -1.87 1.46; O 1.68 0.35 -1.81; In 1.12 -1.75 -1.54; O -1.83 -0.12 2.01; In 1.93 1.96 -0.57; O 0.96 -1.27 2.56; O -1.68 2.25 -1.19; O 1.12 -2.95 0.37; In 2.03 0.75 2.36; O 3.13 -0.48 0.93", "imaginary_wavenumber_cm⁻¹": 1026}, "end": {"hydrogen_is": "a hydroxyl", "hydrogen": [{"nearest_O_Å": 0.974, "next_O_Å": 2.24, "between_those_O_Å": 3.18, "nearest_O's_metals": "In at 2.19 Å (6 O), In at 2.19 Å (5 O), In at 2.42 Å (6 O)", "Bader_charge_e": 0.6}]}, "end_over_the_start_eV": {"r²SCAN": 0.44, "HSE06": 0.43, "DD-PBE0": 0.43, "HISS": 0.4, "HSE06, relaxed": 0.47}, "barrier_eV": {"r²SCAN": 1.02, "HSE06": 1.06, "DD-PBE0": 1.06, "HISS": 1.13, "HSE06, relaxed": 1.1}, "barrier's_range_across_methods": {"eV": 0.11, "percent_of_their_mean": 10}, "zero-point_change_eV": -0.13, "rates": {"100 °C": {"prefactor_THz": 250.0, "log10_of_the_rate_per_second": {"r²SCAN": 0.6, "HSE06": 0.1, "DD-PBE0": 0.1, "HISS": -0.9, "HSE06, relaxed": -0.5}, "range_in_decades": 1.5, "H's_rate_over_D's": 5.6}, "250 °C": {"prefactor_THz": 61.0, "log10_of_the_rate_per_second": {"r²SCAN": 4.0, "HSE06": 3.6, "DD-PBE0": 3.6, "HISS": 2.9, "HSE06, relaxed": 3.2}, "range_in_decades": 1.1, "H's_rate_over_D's": 3.3}, "400 °C": {"prefactor_THz": 31.0, "log10_of_the_rate_per_second": {"r²SCAN": 5.8, "HSE06": 5.6, "DD-PBE0": 5.6, "HISS": 5.0, "HSE06, relaxed": 5.2}, "range_in_decades": 0.8, "H's_rate_over_D's": 2.5}}}]}, {"charge": "−1", "start": {"hydrogen_is": "H on metal", "hydrogen": [{"nearest_O_Å": 2.602, "its_metals": "In at 1.75 Å (5 O)", "Bader_charge_e": -0.37}]}, "search": "22 relaxations at neighbouring places, 13 NEBs and 18 saddles", "ionising": "It can give electrons to the conduction band, as it becomes a hydroxyl. In r²SCAN the lowest such way found has its top 0.56 eV over the start. That is only an upper bound, and has no rate, since the band lies well over its true edge at this k-point. That way is lower than any hop that was found at this charge, so in r²SCAN it would probably ionise first.", "hops": [{"hop": "H moves among the metals", "saddles_on_the_way": 2, "H_moves_Å": [3.96], "film's_change": {"furthest_move": "O by 1.50 Å", "move_over_0.5_Å": "4 O", "bonds_broken": "6 In–O", "bonds_made": "4 In–O"}, "saddle": {"its_unstable_mode_moves_most": "H", "hydrogen": [{"nearest_O_Å": 2.304, "its_metals": "In at 2.00 Å (5 O), In at 2.20 Å (6 O), In at 2.40 Å (6 O)", "Bader_charge_e": -0.47}], "atoms_within_3.5_Å_of_the_moving_H_xyz": "H 0.00 0.00 0.00; In 1.08 -1.68 -0.13; In -0.45 1.35 1.68; O 1.16 1.95 0.36; In 0.02 1.81 -1.58; O -1.09 -2.23 -0.09; O -1.36 0.11 -2.21; In -2.50 -0.71 -0.59; O -0.47 -0.78 2.58; O -2.62 0.64 1.05; O 2.34 -0.93 1.57; O 2.76 -0.60 -1.13; In 3.01 0.80 0.46; O 0.85 -2.28 -2.23; O 1.48 1.10 -2.92", "imaginary_wavenumber_cm⁻¹": 50}, "end": {"hydrogen_is": "H on metal", "hydrogen": [{"nearest_O_Å": 2.383, "its_metals": "In at 1.91 Å (5 O), In at 1.98 Å (6 O), In at 2.30 Å (5 O)", "Bader_charge_e": -0.46}]}, "end_over_the_start_eV": {"r²SCAN": 0.58, "HSE06": 0.61, "DD-PBE0": 0.61, "HISS": 0.71, "HSE06, relaxed": 0.6}, "barrier_eV": {"r²SCAN": 0.77, "HSE06": 0.88, "DD-PBE0": 0.86, "HISS": 1.08, "HSE06, relaxed": 0.89}, "barrier's_range_across_methods": {"eV": 0.31, "percent_of_their_mean": 35}, "zero-point_change_eV": -0.08, "rates": {"100 °C": {"prefactor_THz": 280.0, "log10_of_the_rate_per_second": {"r²SCAN": 4.0, "HSE06": 2.6, "DD-PBE0": 2.8, "HISS": -0.2, "HSE06, relaxed": 2.5}, "range_in_decades": 4.2, "H's_rate_over_D's": 1.3}, "250 °C": {"prefactor_THz": 190.0, "log10_of_the_rate_per_second": {"r²SCAN": 6.9, "HSE06": 5.8, "DD-PBE0": 5.9, "HISS": 3.8, "HSE06, relaxed": 5.7}, "range_in_decades": 3.0, "H's_rate_over_D's": 1.2}, "400 °C": {"prefactor_THz": 160.0, "log10_of_the_rate_per_second": {"r²SCAN": 8.4, "HSE06": 7.6, "DD-PBE0": 7.7, "HISS": 6.1, "HSE06, relaxed": 7.6}, "range_in_decades": 2.4, "H's_rate_over_D's": 1.1}}}]}], "note_on_the_runs": "A run of rough relaxations has up to four, with the time of all and the steps of the longest.", "run_times": ["rough r²SCAN relaxations of a search, in our DFT code, 11 runs (151 atoms): 240 to 884 s each on 4 vCPUs (AMD EPYC, Intel Xeon).", "rough r²SCAN bands, with their saddles and descents, in our DFT code, 41 runs (151 atoms): 305 to 4,155 s each on 4 vCPUs (AMD EPYC, Intel Xeon).", "r²SCAN saddle search and single point, in our DFT code, 5 runs (151 atoms): 159 to 393 s each on 8 vCPUs (AMD EPYC, Intel Xeon).", "single points in HSE06, DD-PBE0, HISS, with the search for lower states, in our DFT code, 8 runs (151 atoms): 556 to 858 s each on 16 vCPUs (AMD EPYC).", "HSE06 saddle search and single point, in our DFT code, 4 runs (151 atoms): 599 to 1,000 s each on 16 vCPUs (AMD EPYC, Intel Xeon).", "r²SCAN relaxation and single point, in our DFT code, 4 runs (151 atoms): 132 to 227 s each on 8 vCPUs (AMD EPYC, Intel Xeon).", "HSE06 relaxation and single point, in our DFT code, 4 runs (151 atoms): 319 to 695 s each on 16 vCPUs (AMD EPYC).", "the whole cell's rough r²SCAN force constants, by finite differences, in our DFT code, 6 runs (151 atoms): 142 to 212 s each on one H100."]}